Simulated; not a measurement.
{"step": "Mo(CH3C(O)CHC(CH2)O)(acac)* → Mo(acac)* + CH3C(O)CHC(CH2)O*", "abbreviations": {"acac": "acetylacetonate, C5H7O2"}, "face": "Mo(321)", "about": "Part of a network of reactions for the thermal atomic layer deposition of Mo on itself. The slab was cut from the crystal at rev-vdW-DF2's lattice (a = 3.149 Å), and is 8.2 Å thick, with its lowest 45% of atoms held. It has narrow (110) terraces, between close-packed steps. In rev-vdW-DF2's tests of this slab with Cl, CO and an adatom, a finer k-mesh than the energies' moved an energy of adsorption by up to 0.02 eV (0.9%), a wider cell (where the site was the same) by 0.010 eV (0.5%), and more held layers by 0.007 eV (0.4%), where the percentages are of those energies' mean size.", "method": "Plane-wave PAW DFT in our DFT code. rev-vdW-DF2 made the structures and vibrations, from starts that learned potentials proposed, and r²SCAN+rVV10, optB88-vdW and RPBE are single points on those structures. optB88-vdW is close kin to rev-vdW-DF2, so their agreement shows little, and RPBE has no dispersion, so it binds large fragments too weakly. A star marks what is adsorbed. Each fragment is alone in its cell on a clean face, where a film that grows is crowded and rough. Energies are electronic, with no zero-point energy unless they say so. The slab is Mo99, with its lowest 45 atoms held, in a cell of 1.67 nm² by 25 Å, with a dipole correction. Its k-mesh is 2×2 shifted for structures and 2×2 shifted for energies, which are extrapolated from a Gaussian smearing of 0.2 eV. Each energy had a search for lower electronic states. rev-vdW-DF2's also tested for a magnet, and the other methods have spin only where it found one. Wavenumbers are with the slab held still, so by the reduced mass the stretch of a bond to one of its atoms is too low, by up to about half where that atom is much the lighter. Reactants and products are each at their lowest found, and apart, from runs that aren't among those timed here. Atoms count as bonded within 1.22 times the sum of their covalent radii plus 0.1 Å, and hollows of different stacking aren't told apart.", "search": "The learned potential PET-MAD began 32 scans, and refined the lowest, which it also tried at 24 other places. Another learned potential climbed from 32 copies of the lowest tops. DFT tried 3 of the lowest paths, and a lower one may exist. Moves between sites and conformers are taken to be faster than the step. One calculator jumped between all these structures, which is the likely cause of any warning on its trajectory's energy.", "known_errors": ["Against 15 barriers of small molecules on Ru, Rh, Ir and NiAl, derived from measurements (three are those of functionals that match molecular beams, one of them RPBE), the mean absolute error was 0.41 eV (46% of the mean size) in rev-vdW-DF2, 0.50 (55%) in r²SCAN+rVV10, 0.35 (39%) in optB88-vdW and 0.16 (18%) in RPBE. On average rev-vdW-DF2 put the 7 from the gas 0.56 eV (77%) too low, the 5 splittings on the surface 0.29 eV (31%) too low and the 3 recombinations 0.28 eV (22%) too high. In rev-vdW-DF2, 29 differences between them of over 0.2 eV (0.87 on average) were 58% off, and 86% had the right sign. So rev-vdW-DF2 missed our pass mark (0.2 eV and 25%, with differences under 50% off and 85% right in sign). RPBE met it. Trends between faces are barely tested. No measured case had a halogen, a precursor or a large ligand, or was on Mo or a silicide.", "In all 26 whole reactions that were checked against tabulated enthalpies (of metal halides, carbonyls and RuO₄), all four methods put the way from the gaseous precursor to the film too far uphill, by a mean 1.6 to 1.9 eV a molecule (47% to 57% of the mean size). Their spread doesn't show this error, and how it's shared among the steps is unknown.", "A random 162 steps were searched again on PET-MAD alone, about three times as hard and from another seed. In rev-vdW-DF2 its top was over 0.1 eV lower (about 14% of a typical barrier) in 24, and that much higher in 11. Only 10 of the lower ones were converged saddles that lead to the products, and those were at most 0.5 eV lower.", "As a test of the program alone, VASP made r²SCAN+rVV10 single points on the same structures for 1099 steps of smaller fragments without spin. Its barriers differed from our DFT code's by a mean 0.004 eV (0.6% of their mean size), and by at most 0.03."], "outcome": "The top is a saddle that was converged on DFT's forces, with a negative curvature along its mode. DFT relaxations from its two sides gave the structures before and after it. Those could stop at 0.05 eV/Å, so either may be a shelf and no true minimum.", "top_above_the_reactants_eV": {"rev-vdW-DF2": 1.71, "r²SCAN+rVV10": 1.8, "optB88-vdW": 1.74, "RPBE": 1.47, "range": "0.33 eV, 20% of their mean size (0.09 eV without RPBE)"}, "reaction_energy_eV": {"rev-vdW-DF2": -0.58, "r²SCAN+rVV10": -0.74, "optB88-vdW": -0.55, "RPBE": -0.82, "range": "0.27 eV, 40% of their mean size (0.19 eV without RPBE)", "signs": "agree"}, "rates": {"about": "By transition-state theory, at kT/h over the highest in free energy of the top and the two sides, with no tunnelling, diffusion or count of equivalent paths. Where two fragments meet, a constant is per site, and is to be multiplied by both coverages. The adsorbate's atoms vibrate harmonically on a rigid slab, with imaginary modes and those under 50 cm⁻¹ raised to that, which understates the entropy of what is loosely bound.", "°C": [200, 300, 400], "forward": {"rev-vdW-DF2_zero_point_change_to_the_top_eV": -0.1, "rev-vdW-DF2_prefactor_over_the_top_at_300_°C_per_s": "3.0e+13", "log10_rate_constant_per_s": {"rev-vdW-DF2": [-3.7, -0.7, 1.5], "r²SCAN+rVV10": [-4.6, -1.4, 0.9], "optB88-vdW": [-4.0, -0.9, 1.3], "RPBE": [-1.2, 1.4, 3.3], "range": [3.4, 2.8, 2.4], "range_without_RPBE": [0.9, 0.7, 0.6]}}, "backward": {"rev-vdW-DF2_zero_point_change_to_the_top_eV": -0.09, "rev-vdW-DF2_prefactor_over_the_top_at_300_°C_per_s": "1.3e+13", "log10_rate_constant_per_s": {"rev-vdW-DF2": [-10.4, -6.3, -3.4], "r²SCAN+rVV10": [-13.0, -8.4, -5.2], "optB88-vdW": [-10.4, -6.3, -3.4], "RPBE": [-10.4, -6.2, -3.3], "range": [2.6, 2.2, 1.9], "range_without_RPBE": [2.6, 2.1, 1.8]}}}, "in_rev-vdW-DF2": {"apart": {"Mo(CH3C(O)CHC(CH2)O)(acac)*": "Mo to 6 Mo; C to 2 Mo (×5); C to 1 Mo; O to 1 Mo (×4)", "Mo(acac)*": "Mo to 6 Mo; C to 1 Mo (×2); O to 3 Mo (×2)", "CH3C(O)CHC(CH2)O*": "C to 2 Mo (×3); C to 1 Mo; O to 2 Mo (×2)"}, "along_the_path": {"before": {"eV_against_the_top_on_the_structures_mesh": -1.52, "parting_Mo1–O14_Å": 2.1, "bonded": "Mo to 6 Mo; C to 2 Mo (×2); C to 1 Mo (×3); O to 1 Mo (×4); H to 1 Mo (×2); C to 3 Mo (×2)"}, "top": {"eV_against_the_top_on_the_structures_mesh": 0.0, "parting_Mo1–O14_Å": 3.04, "bonded": "Mo to 6 Mo; C to 2 Mo (×3); C to 1 Mo (×5); O to 1 Mo (×3); H to 1 Mo (×2)"}, "after": {"eV_against_the_top_on_the_structures_mesh": -0.12, "parting_Mo1–O14_Å": 3.42, "bonded": "Mo to 6 Mo; C to 2 Mo (×3); C to 1 Mo (×5); O to 1 Mo (×2); O to 2 Mo; H to 1 Mo (×2)"}}, "at_the_top": {"bonds_to_the_slab_Å": {"Mo1–Mo(s)": [2.5, 2.66, 2.72, 2.84, 2.94, 3.13], "C2–Mo(s)": [2.3, 2.46], "C5–Mo(s)": [2.32], "O6–Mo(s)": [2.22], "C7–Mo(s)": [2.48], "C9–Mo(s)": [2.34], "O14–Mo(s)": [2.03], "C15–Mo(s)": [2.6], "H16–Mo(s)": [2.14], "C19–Mo(s)": [2.44, 2.59], "O20–Mo(s)": [2.03], "C21–Mo(s)": [2.33, 2.41], "H22–Mo(s)": [2.08], "C23–Mo(s)": [2.34]}, "own_bonds_Å": {"C2–C5": 1.49, "C5–O6": 1.32, "C5–C7": 1.46, "C7–C9": 1.42, "C9–C10": 1.51, "C9–O14": 1.35, "C15–C19": 1.53, "Mo1–O20": 2.26, "C19–O20": 1.41, "C19–C21": 1.53, "C21–C23": 1.5, "C23–C24": 1.52, "Mo1–O28": 2.03, "C23–O28": 1.35}, "bader_charge_e": -2.64, "bader_charges_e": {"Mo1": 0.71, "C2": -0.36, "C5": 0.58, "O6": -1.09, "C7": -0.14, "C9": 0.47, "C10": 0.03, "O14": -1.12, "C15": -0.03, "C19": 0.22, "O20": -1.06, "C21": -0.33, "C23": 0.46, "C24": -0.02, "O28": -1.07}, "work_function_eV": {"clean": 4.46, "with_it": 3.89}, "d_band_centre_of_the_bonded_atoms_when_clean_eV": -0.19, "largest_move_of_a_slab_atom_Å": 0.25, "wavenumbers_cm-1": "111i 87 107 110 113 118 122 130 156 159 178 183 185 196 214 222 232 249 252 269 273 279 321 348 365 380 397 418 425 487 503 533 535 568 590 636 663 759 767 783 839 868 883 936 945 968 971 984 989 1006 1027 1038 1075 1110 1132 1168 1204 1219 1277 1301 1317 1318 1342 1349 1351 1382 1411 1414 1435 1442 1475 2525 2548 2703 2809 2893 2921 2930 2936 2988 3000 3020 3024 3030", "structure_Å": "Mo1 0.00 0.00 0.79; C2 3.80 3.94 1.30; H3 4.91 4.00 1.41; H4 3.29 4.64 1.99; C5 3.27 2.56 1.44; O6 1.95 2.50 1.38; C7 4.14 1.47 1.89; H8 5.07 1.85 2.32; C9 3.87 0.13 2.26; C10 4.71 -0.56 3.30; H11 4.88 -1.61 3.03; H12 4.18 -0.54 4.27; H13 5.68 -0.06 3.44; O14 2.78 -0.57 1.88; C15 -3.08 -2.94 2.21; H16 -2.86 -4.05 2.14; H17 -2.69 -2.68 3.21; H18 -4.17 -2.83 2.18; C19 -2.39 -2.06 1.17; O20 -1.04 -1.87 1.53; C21 -3.10 -0.72 0.98; H22 -4.21 -0.86 1.22; C23 -2.64 0.51 1.70; C24 -3.63 1.25 2.58; H25 -3.83 0.67 3.50; H26 -3.23 2.23 2.87; H27 -4.64 1.37 2.10; O28 -1.38 0.64 2.14; Mo(s) -0.29 -0.78 -1.56; Mo(s) 2.05 0.58 -1.51; Mo(s) -2.34 0.81 -0.60; Mo(s) 0.06 2.19 -0.71; Mo(s) -0.04 -2.84 0.05; Mo(s) 2.21 -1.45 0.14; Mo(s) 2.48 3.50 -0.53; Mo(s) 4.79 4.95 -0.71; Mo(s) 4.68 -0.13 0.08; Mo(s) -2.50 -4.23 0.03; Mo(s) -2.68 -2.13 -1.41; Mo(s) -4.77 -0.45 -0.74"}}, "notes": ["Whatever has over nine atoms other than H is in a wider cell than the rest. Each energy is taken against its own cell's clean slab."], "run_times": ["a search for a fragment's poses with the learned potential PET-MAD (127 atoms): 1,874 s on 16 vCPUs (Intel Xeon).", "a search for a step's saddles with the learned potential PET-MAD (127 atoms): 4,202 s on 16 vCPUs (Intel Xeon).", "rev-vdW-DF2 search for a saddle and its ends in our DFT code, with the learned potential PET-MAD choosing the steps (127 atoms): 4,332 s on 16 vCPUs (Intel Xeon).", "rev-vdW-DF2 relaxation of a slab in our DFT code (99 atoms): 82 s on 16 vCPUs (AMD EPYC).", "rev-vdW-DF2 single point on a slab in our DFT code, with a search for lower electronic states, 3 runs (99 to 127 atoms): 57 to 826 s each on 16 vCPUs (AMD EPYC).", "r²SCAN+rVV10 single point on a slab in our DFT code, with a search for lower electronic states, 2 runs (99 to 127 atoms): 197 to 813 s each on 16 vCPUs (AMD EPYC, Intel Xeon).", "optB88-vdW single point on a slab in our DFT code, with a search for lower electronic states, 2 runs (99 to 127 atoms): 90 to 127 s each on 16 vCPUs (AMD EPYC, Intel Xeon).", "RPBE single point on a slab in our DFT code, with a search for lower electronic states, 2 runs (99 to 127 atoms): 51 to 57 s each on 16 vCPUs (AMD EPYC).", "searches for saddles and their ends with a learned potential, and not DFT (127 atoms): 64 s on one shared H100.", "rev-vdW-DF2 force constants of an adsorbate by finite differences in our DFT code, 5 runs (127 atoms): 1,359 to 4,289 s each on 16 vCPUs (AMD EPYC, Intel Xeon)."]}